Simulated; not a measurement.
{"formula": "NaCaVO4", "space_group": "Cmcm", "property": "Bader charges", "method": {"name": "r²SCAN, with Bader's analysis of the density", "program": "our DFT code", "known_error": "In our tests on over 100 crystals, our DFT code's and VASP's mean charges of an element differed by 0.01 e in the median, and by about 0.3 e at most, in perchlorates, where our DFT code's match a calculation with all the electrons."}, "notes": ["Sites are numbered by element in the order of the structure's list, and are given only where an element's atoms differ by 0.05 e or more.", "A Bader charge is not an oxidation state: in a salt it's usually smaller, and in an alloy it also counts how the atoms share the space.", "Our own script averages the atoms' charges, and gives any maximum of the density on a bond between two like atoms of a non-metal or metalloid to those atoms.", "The remaining notes are on the crystal's structure and ground state.", "In a chromate or an alkali metal's vanadate, the gap in r²SCAN can be too wide, as four were by 15 to 23% in our tests."], "caution": "The crystal's structure or ground state is in some doubt; see the notes after the results.", "values": {"mean_charges_e": {"Na": 0.89, "Ca": 1.63, "V": 2.24, "O": -1.19}, "charges_of_unlike_sites_e": {"O1": -1.14, "O2": -1.24}, "mean_basin_volumes_Å3": {"Na": 8.8, "Ca": 11.9, "V": 7.6, "O": 17.1}}, "structure": {"cell": {"a": 5.876, "b": 9.262, "c": 7.119}, "sites": [["Na", "4c", 0, 0.3204, 0.25], ["Ca", "4a", 0, 0, 0], ["V", "4c", 0, 0.6472, 0.25], ["O", "8f", 0, 0.2469, 0.5576], ["O", "8g", 0.2396, 0.5367, 0.25]], "relaxed_in": "r²SCAN", "starting_structure": "a calculated one from the Materials Project"}, "ground_state": {"method": "r²SCAN", "program": "our DFT code", "energy_above_hull_meV_per_atom": 13, "magnetic_order": "none"}, "notes_on_the_results": {"notes": ["The remaining notes are on the crystal's structure and ground state.", "The crystal lies 13 meV per atom above another structure of this formula, one built by analogy with a form of NaCaAsO₄, in space group Pnma."]}, "run_times": {"this_property": ["Our DFT code, r²SCAN single point with Bader charges (14 atoms, 192 k-points): 12 s on 4 vCPUs (AMD EPYC)."]}}